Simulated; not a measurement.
{"formula": "MgBi2", "space_group": "C2/m", "property": "plasma frequency and Fermi velocity", "method": {"name": "r²SCAN+rVV10", "program": "The DFT code and BoltzTraP2 26.3.1", "known_error": "In our tests on 28 metals, its plasma frequencies missed the measured ones by 13% in the median and were mostly too high, most of all in the magnets Fe and FeSn, at 1.7 and 2.6 times the measured."}, "notes": ["BoltzTraP2 interpolated the bands from 327 irreducible k-points. The sums over the Fermi surface are at 300 K, without spin–orbit coupling. The plasma frequency is Drude's, unscreened. All electrons are taken to have one mean free path λ, which isn't calculated. Correlations that make electrons heavier are left out."], "caution": "The crystal's structure or ground state is in some doubt; see the notes after the results.", "values": {"plasma_frequency_eV": 6.32, "rms_fermi_velocity_1e5_m_per_s": 10.8, "resistivity_times_mean_free_path_1e-16_ohm_m2": 14.4, "lowest_plasma_frequency_eV": 4.55, "highest_plasma_frequency_eV": 7.63, "resistivity_times_mean_free_path_along_best_axis_1e-16_ohm_m2": 10.6, "resistivity_times_mean_free_path_along_worst_axis_1e-16_ohm_m2": 22.2}, "structure": {"cell": {"a": 12.838, "b": 3.385, "c": 8.122, "beta": 99.77}, "sites": [["Mg", "4i", 0.1334, 0, 0.0068], ["Bi", "4i", 0.2502, 0, 0.7058], ["Bi", "4i", 0.4968, 0, 0.7171]], "relaxed_in": "r²SCAN+rVV10", "starting_structure": "a calculated one from the Materials Project"}, "ground_state": {"method": "r²SCAN+rVV10", "program": "dft", "energy_above_hull_meV_per_atom": 110, "magnetic_order": "none"}, "notes_on_the_results": {"notes": ["The plasma frequency is 7.63 eV along b, 6.39 at 13° from a and 4.55 at 13° from the normal to the ab plane, with a root mean square of 6.32. On their own k-mesh, these sums have 0.38 states per eV and atom at the Fermi level.", "The resistivity times λ is 10.6 × 10⁻¹⁶ Ω m² along b, 14.6 at 7° from [10−1] and 22.2 at 22° from the normal to the ab plane, with a harmonic mean of 14.4.", "The remaining notes are on the crystal's structure and ground state.", "The crystal's relaxation moved far from the starting structure.", "The crystal's strongest bonds, judged by their lengths, formed layers before its relaxation, and now form a three-dimensional network."]}, "run_times": {"this_property": ["r²SCAN+rVV10 single point with band energies, 3 runs (6 atoms, 240 k-points): from 12 s (bands at 327 k-points) to 16 s (bands at 138 k-points) on 16 vCPUs (Intel Xeon), summing to 40 s.", "BoltzTraP2, band interpolation and Boltzmann transport, 2 runs (6 atoms, 6 bands): 15 s (138 irreducible k-points) and 15 s (327 irreducible k-points) on 4 vCPUs (AMD EPYC).", "Together these used 13 vCPU-minutes."]}}